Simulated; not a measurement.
{"formula": "SrCaZnP2", "space_group": "Cmc2_1", "property": "elastic stiffness", "method": {"name": "r²SCAN, from the stresses under strains of about 1% with the atoms relaxed, at 0 K", "program": "our DFT code", "known_error": "In our tests of r²SCAN on semiconductors and insulators without moments, the bulk modulus was typically 6% from the measured one (167 crystals), and the shear modulus 4%, mostly too high (57)."}, "notes": ["The constants are the independent ones, in Voigt's notation, with x along a and y in the plane of a and b.", "The first three moduli are a polycrystal's, as Hill's means of Reuss's and Voigt's bounds, and they give the sound speeds and the Debye temperature. The hydrostatic bulk modulus is a single crystal's, in the limit of zero pressure. The minimum conductivity is Cahill's estimate of what vibrations alone would carry in the same solid fully disordered, at high temperature, and isn't the crystal's.", "An elastically stable crystal can still have unstable vibrations."], "structure": {"cell": {"a": 4.075, "b": 16.369, "c": 7.348}, "sites": [["Sr", "4a", 0, 0.0315, 0], ["Ca", "4a", 0, 0.2065, 0.33], ["Zn", "4a", 0, 0.3789, 0.1061], ["P", "4a", 0, 0.171, 0.7285], ["P", "4a", 0, 0.4235, 0.7988]], "relaxed_in": "r²SCAN", "starting_structure": "a calculated one, made by putting other elements into a structure from the Materials Project or the Crystallography Open Database and relaxing it with the learned potential PET-OMat"}, "values": {"bulk_modulus_GPa": 45.5, "shear_modulus_GPa": 29.8, "young_modulus_GPa": 73.4, "poisson_ratio": 0.23, "elastically_stable": true, "elastic_constants_GPa": {"C11": 137, "C12": 29.0, "C13": 22.6, "C22": 56.6, "C23": 30.9, "C33": 69.9, "C44": 25.7, "C55": 37.3, "C66": 37.1}, "density_g_per_cm3": 3.46, "hydrostatic_bulk_modulus_GPa": 43.4, "bulk_modulus_bounds_GPa": [43.4, 47.6], "shear_modulus_bounds_GPa": [27.5, 32.1], "universal_anisotropy_index": 0.92, "bulk_over_shear_modulus": 1.53, "young_moduli_along_x_y_z_GPa": [121, 40.1, 52.7], "linear_compressibilities_along_x_y_z_per_TPa": [3.55, 11.4, 8.11], "longitudinal_sound_speed_km_per_s": 4.97, "transverse_sound_speed_km_per_s": 2.94, "mean_sound_speed_km_per_s": 3.25, "debye_temperature_K": 333, "minimum_lattice_thermal_conductivity_W_per_m_K": 0.71}, "ground_state": {"method": "r²SCAN", "program": "our DFT code", "energy_above_hull_meV_per_atom": 62, "magnetic_order": "none"}, "repeats": [{"of": "small strains", "report": ["VASP relaxed and strained the crystal again, in r²SCAN.", "Elastic constants in GPa (atoms relaxed under strains of about 1%, x along a and y in the plane of a and b): C₁₁ = 137, C₁₂ = 29.4, C₁₃ = 22.9, C₂₂ = 56.8, C₂₃ = 31.8, C₃₃ = 70.0, C₄₄ = 25.8, C₅₅ = 37.3, C₆₆ = 37.1.", "A polycrystal, by Hill's mean: bulk modulus 45.9 GPa, shear modulus 29.7 GPa, Young's modulus 73.3 GPa, Poisson's ratio 0.23."], "run_times": {"this_calculation": ["The learned potential PET-OMat, finite-difference Hessian to precondition DFT's relaxation, 7 runs (10 atoms): 14 to 15 s each on 4 vCPUs (AMD EPYC), summing to 1.7 min."]}}], "notes_on_the_results": {"notes": ["The remaining notes are on the crystal's structure and ground state.", "The crystal lies 62 meV per atom above another structure of this formula, one from OQMD in space group Cmc2_1 too but with its atoms arranged differently.", "At its size, the gap in r²SCAN is typically 20 to 40% too narrow, by our tests, and can be under half the real one."]}, "run_times": {"this_property": ["Our DFT code, r²SCAN relaxation in a fixed cell for the elastic constants, 7 runs (10 atoms, 240 k-points): from 9 s (1 step) to 34 s (5 steps) on 16 vCPUs (AMD EPYC), summing to 2.9 min.", "Our DFT code, r²SCAN single point for the elastic constants (10 atoms, 240 k-points): 26 s on 4 vCPUs (AMD EPYC).", "Together these used 49 vCPU-minutes."]}}